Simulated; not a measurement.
{"formula": "CaScIO6", "space_group": "P-31c", "property": "refractive index and optical absorption", "method": {"name": "r²SCAN by independent particles, moved to HSE06's gap, without excitons, local fields, phonons or spin–orbit coupling", "program": "dft", "known_error": "In our tests on 54 crystals with direct gaps over 1.2 eV, it missed the refractive index measured below the gap by 3% on average, while Abbe numbers were about a quarter too high, and absorption near the edge was often only half the measured."}, "notes": ["If p, d or f levels of I form a band edge, spin–orbit coupling mixes them, which can brighten a weak or forbidden transition, though not one that parity forbids, and can shrink the spread between polarisations.", "The remaining notes are on the crystal's structure and ground state.", "The gap in r²SCAN is typically 20 to 30% too narrow, by our tests."], "values": {"refractive_index_at_long_wavelengths": 1.83, "electronic_permittivity": 3.34, "refractive_index_at_589_nm": 1.86, "refractive_index_at_589_nm_by_polarisation": {"across c": 1.89, "along c": 1.79}, "birefringence_at_long_wavelengths": 0.087, "birefringence_at_589_nm": 0.094, "abbe_number": 43, "onset_of_direct_absorption_at_1_per_μm_eV": 5.16, "onset_above_band_gap_eV": 0.41, "onset_of_direct_absorption_at_10_per_μm_eV": 5.63, "direct_absorption_at_589_nm_per_μm": 0, "efficiency_of_an_ideal_solar_cell_0.5_μm_thick_by_direct_absorption_percent": 0.0}, "structure": {"cell": {"a": 5.311, "c": 9.794}, "sites": [["Ca", "2b", 0, 0, 0], ["Sc", "2c", "1/3", "2/3", 0.25], ["I", "2d", "2/3", "1/3", 0.25], ["O", "12i", 0.0321, 0.3836, 0.6418]], "relaxed_in": "r²SCAN", "starting_structure": "a calculated one from the Alexandria database"}, "ground_state": {"method": "r²SCAN", "program": "dft", "energy_above_hull_meV_per_atom": 0, "magnetic_order": "none"}, "notes_on_the_results": {"notes": ["Every transition is moved up by 1.23 eV, which makes the least direct gap 4.86 eV, as in HSE06. The band gap in HSE06 is 4.76 eV, and without phonons nothing is absorbed between the two.", "The transition across r²SCAN's least direct gap, at Γ, is forbidden or nearly so: its Kane energy 2|p|²/m is under 0.01 eV. The first transition at that point whose mean Kane energy is 1 eV or more lies 0.85 eV higher.", "Direct absorption that is under 1 per μm, but can still matter in a thick piece, begins at the least direct gap of 4.86 eV.", "Some polarisation reaches 1 per μm at 5.13 eV, and at 5.21 eV all of them do, a spread of 0.08 eV. By axis, it is first reached at 5.21 eV across c and 5.13 eV along c.", "Up to 12 eV, the mean ε₂, smoothed by 0.1 eV, has peaks of 1.8 at 5.8 eV, 1.8 at 6.2 eV, 4.1 at 9.5 eV and 11 at 10.9 eV.", "The onsets share the error of HSE06's gap. In our tests on crystals other than halides to which it gave 4 to 6 eV, HSE06 missed 14 measured band gaps by 0.4 eV on average, nearly always too narrow, and 28 edges of absorption by as much, either way."]}, "run_times": {"this_property": ["HSE06 single point (18 atoms, 32 k-points): 14 s on 16 vCPUs (AMD EPYC).", "r²SCAN single point with independent-particle optics (18 atoms, 75 k-points, 147 bands, k·p interpolation between the k-points): 62 s on 4 vCPUs (AMD EPYC).", "r²SCAN single point with independent-particle optics (18 atoms, 75 k-points, 1 k-point for the optics, 51 empty bands): 17 s on 4 vCPUs (AMD EPYC).", "Together these used 9.0 vCPU-minutes."]}}